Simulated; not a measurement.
{"formula": "HfZrCuIn", "space_group": "P4mm", "property": "electric field gradients and quadrupole couplings", "method": {"name": "r²SCAN", "program": "dft", "known_error": "In our tests on 74 crystals, 83 quadrupole couplings of various elements lay typically 10% from the measured ones, and within 25% four times in five, though small ones can be far off."}, "notes": ["The gradients are for atoms at rest. Vzz is the tensor's principal value of largest size. A coupling is the size of eQVzz/h, for the isotope's tabulated quadrupole moment Q (Stone, IAEA, INDC(NDS)-0833, 2021).", "Spin–orbit coupling is left out, which can move the gradients at and beside Hf and In. In our tests it moved some heavy elements' by next to nothing, and Bi's in Bi₂Se₃ by over half."], "caution": "Some of these results are doubtful; see the notes after them.", "values": {"sites": {"Hf": {"Vzz_1e21_V_per_m2": 9.63, "asymmetry": 0.0, "isotope": "177Hf", "quadrupole_coupling_size_MHz": 785, "highest_NQR_line_MHz": 168}, "Zr": {"Vzz_1e21_V_per_m2": 2.18, "asymmetry": 0.0, "isotope": "91Zr", "quadrupole_coupling_size_MHz": 9.29, "highest_NQR_line_MHz": 2.79}, "Cu": {"Vzz_1e21_V_per_m2": -0.08, "asymmetry": 0.0, "Vzz_axis": "along c", "isotope": "63Cu", "quadrupole_coupling_size_MHz": 0.413, "highest_NQR_line_MHz": 0.207}, "In": {"Vzz_1e21_V_per_m2": -10.7, "asymmetry": 0.0, "isotope": "115In", "quadrupole_coupling_size_MHz": 200, "highest_NQR_line_MHz": 33.4}}}, "structure": {"cell": {"a": 3.108, "c": 7.951}, "sites": [["Hf", "1a", 0, 0, 0], ["Zr", "1a", 0, 0, 0.443], ["Cu", "1b", 0.5, 0.5, 0.2145], ["In", "1b", 0.5, 0.5, 0.7231]], "relaxed_in": "r²SCAN", "starting_structure": "a calculated one from the Alexandria database"}, "ground_state": {"method": "r²SCAN", "program": "dft", "energy_above_hull_meV_per_atom": 103, "magnetic_order": "none"}, "notes_on_the_results": {"notes": ["By Löwdin's projections, Cu's d orbitals hold 9.63 electrons, and dxy + dx²−y² − (dxz + dyz)/2 − dz² is +0.02, with z along the axis of Vzz. These counts move charge from anions to cations, so they compare only between sites with like neighbours, and to about 0.03 electron. A positive imbalance makes Vzz more positive, but uneven p orbitals, which aren't counted, often outweigh it.", "At Hf, Zr and In, a coarser mesh of k-points may change the gradient by up to a quarter, or by 0.04 × 10²¹ V/m² where it is small."]}, "run_times": {"this_property": ["r²SCAN single point with electric field gradients (4 atoms, 12,960 k-points): 30 s on 16 vCPUs (AMD EPYC).", "r²SCAN single point with electric field gradients (4 atoms, 5,054 k-points): 61 s on 4 vCPUs (AMD EPYC).", "r²SCAN single point (4 atoms, 2,700 k-points): 44 s on 4 vCPUs (AMD EPYC).", "Together these used 15 vCPU-minutes."]}}